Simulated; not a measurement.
{"subject": "A step of wet etching: the Si–C bond of Si(OSiH₃)₂(OH)–CH₃, attacked in water by H₂O₂ with F⁻, as an oxidant, with 3 further water molecules", "context": "The cluster is a free molecule that stands for one site of a low-k organosilicate, with no lattice to hold it. The etchant is met in buffered HF with H₂O₂. Clusters and etchants are crossed systematically, so this needn't be a workable etch, and one step's rate isn't a film's etch rate.", "cluster_smiles": "O[Si:1](O[SiH3])(O[SiH3])[CH3:2]", "etchant_smiles": "[OH:3][OH:4].[F-]", "numbered_atoms": "1 is the centre, 2 leaves it, and 3 or an atom like it attacks, and parts from 4. Protons on N, O, S and halogens are free to move, so the names are of the starting forms.", "total_charge": -1, "method": {"search": "A learned potential (OrbMol-v2), with a correction for the solvent that we fitted to DFT, searched at random for the complexes, intermediates and saddles, with protons passing directly or by way of the other molecules. It kept only paths on which the named etchant breaks the named bond, though a water may bind the centre too, and which leave the cluster's other bonds whole. So an attack by another of the molecules, on another bond or on a capping group may be faster. Most of that search ran on a quicker network that we taught to copy the potential, which then refined the lowest. All structures are closed shells, so no path by way of radicals, or of the solid's own electrons and holes, was searched.", "structures_and_vibrations": "B3LYP-D4 in PySCF, in a C-PCM continuum of water with SMD's radii (but at least 2 Å for metals), then converged the lowest candidates, followed each saddle downhill to both its ends by relaxations in short steps, and gave the vibrations, by differences of its forces. Its basis is def2-SVP on H to F, and def2-TZVP on heavier atoms without the main groups' f functions, with diffuse functions on N, chalcogens and halogens. Every structure, vibration and energy here is from DFT or beyond. ", "energies": "Final energies are single points by PySCF, in the def2-TZVPD basis with density fitting, in SMD's continuum of water at 25 °C, with SMD18's radii for Br and I and at least 2 Å for each metal. Elements past Kr have def2's scalar-relativistic core potentials, and there is no other relativity, no spin–orbit coupling and no counterpoise correction. The second continuum is C-PCM, with 1.2 times the van der Waals radii (1.32 Å for H, and at least 2.4 Å for metals) and no surface tensions. The values in a vacuum are on the same structures. There most ions with two or more negative charges don't bind their last electrons, which only the basis holds in. CCSD(T) is a composite estimate of its basis limit in a vacuum, with ωB97M-V's solvation energy added: Hartree–Fock in quadruple zeta, MP2's correlation extrapolated from triple and quadruple zeta (both by PySCF), and Psi4's DLPNO-CCSD(T) less its local MP2 in triple zeta, with its normal cut-offs, but for a tight one on pairs and looser ones on triples. The bases are jun-cc-pV(n+d)Z for H, B to F and Al to Cl, cc-pwCVnZ for the d block, and aug-cc-pwCVnZ less its highest diffuse shell for the heavier p block, with core potentials from Cu on. The d block's outer cores and the heavier p block's d shells are correlated, and other cores are frozen. On 14 small reactions of ours, the local approximation was 0.014 eV (0.6% of their mean size) from canonical CCSD(T) on average, and at most 0.04 eV (3%), and bound every complex a little too weakly.", "charges_and_bond_orders": "Charges, Wiberg's bond orders (both in intrinsic atomic orbitals) and frontier levels are ωB97M-V's in SMD. Atoms are numbered by their lines in that point's own structure, and angles are in degrees.", "free_energies": "A free energy adds to each method's energy the zero-point and thermal terms of a rigid rotor and harmonic oscillator, with Grimme's free-rotor entropy for soft modes, at 1 mol/L. Each state is the lowest arrangement that was found for it, with no symmetry number or entropy of conformers, so values are for one bond. Changes of conformer and of hydrogen bonds, the moves of protons away from an intermediate's centre or within the reactants' and products' complexes, and a metal's uptake of water are all taken to be fast.", "barriers_and_rates": "The barrier is the largest rise in free energy along the path, from the separate reactants, their complex, or any intermediate that is reached before that rise's top. B3LYP-D4, with estimated thermal terms, judges which minima off the path are so reached. But where such a minimum seemed deep enough to raise the barrier, and its way in lay within about 30 kJ/mol of that top, ωB97M-V at 25 °C settles it for all methods. Every method's barrier is along the path that is lowest by ωB97M-V, which needn't be its own lowest. Rates are Eyring's, with no tunnelling or recrossing. The continuum is that of pure water at 25 °C at every temperature, which is a rough stand-in for a hot or concentrated bath, and its own entropy is counted in the energy. Bringing molecules together costs a gas's entropy here, so a barrier from the separate reactants probably grows too fast with temperature, by roughly 15 kJ/mol in 100 K, and these rates give no reliable activation energy."}, "known_errors": "These calculations missed their check against measurements, in every method. On 31 measured rates of molecules in water, ωB97M-V's barriers are 13 kJ/mol (17%) off on average, which is over a hundredfold in rate. It orders 49 of 53 clearly different pairs of molecules' rates rightly, but its differences are about as far off as the measured ones are large. Against 19 etch rates of Si, Ge and their compounds, each taken as one site's barrier, it's 27 kJ/mol (30%) off, and orders only 16 of 21 clear pairs rightly, so it doesn't predict selectivities. Its 22 activation energies are 30 kJ/mol (51%) too low on average. No molecule tested an oxidation, fluoride's attack on Si, or any bond of Si or Ge but Si–O, and nothing tested HfO₂, ZrO₂, a low-k film or any III–V compound but AlN. In our oxidations by peroxides, ωB97M-V is on average 14 kJ/mol (about 12% of the barrier) above CCSD(T) at 100 highest saddles whose O–O is over 1.7 Å, by up to 49, but on average level with it at 292 shorter ones. So a barrier with a long O–O is probably too high, and its choice between two mechanisms with unlike O–O lengths is unreliable. The products' complex is the lowest oxidised form that was found, which may lie further steps beyond the last saddle. In our own tests, three new searches in place of the one, with an earlier and less thorough way of following them up, moved 102 barriers by 4 kJ/mol (6%) on average, 13 of them by over 10, and by at most 26. Converging and vibrating the structures again in a triple-zeta basis on every atom moved 21 smaller cases' barriers by 1.2 kJ/mol (1.4%) on average, and by at most 4. The forces leave out the grid's response. Adding it, on a finer grid, moved 34 structures' free energies by 0.3 kJ/mol on average (0.4% of a typical barrier), and by at most 3.", "separate_reactants": {"about": "The zero of every level is the cluster alone at 1 mol/L, and the etchant together with its waters at 1 mol/L, each in the continuum. That leaves out the coming together of F⁻ and H₂O₂ from a dilute bath, whose free energy is −6 kJ/mol by ωB97M-V at 1 mol/L, from three waters round each. The etchant's waters are arranged as in a further search, for forms with fewer hydrogen bonds, whose softer vibrations lower the free energy. ", "cluster": {"centre": "Si2", "centre's_charge": 1.85, "centre's_neighbours": [{"atoms": "Si2–C1", "group": "CH₃, which leaves", "length_ang": 1.836, "bond_order": 0.81, "charge": -0.94}, {"atoms": "Si2–O3", "group": "OH", "length_ang": 1.646, "bond_order": 0.76, "charge": -0.91, "hydrogen_bonds_accepted": 0, "angle_from_the_leaving_atom": 108}, {"atoms": "Si2–O4", "group": "O(Si)", "length_ang": 1.638, "bond_order": 0.72, "charge": -1.02, "hydrogen_bonds_accepted": 0, "angle_from_the_leaving_atom": 112}, {"atoms": "Si2–O6", "group": "O(Si)", "length_ang": 1.639, "bond_order": 0.72, "charge": -1.02, "hydrogen_bonds_accepted": 0, "angle_from_the_leaving_atom": 110}], "highest_filled_eV": -10.955, "lowest_empty_eV": 0.766, "imaginary_modes_counted_as_real_per_cm": ["15i"]}, "etchant_with_its_waters": {"molecules": "H₂O₂ + F⁻ + 3 H₂O", "highest_filled_eV": -10.671, "imaginary_modes_counted_as_real_per_cm": ["10i"]}}, "mechanism": "oxidation in several steps", "lowest_path_found": [{"point": "the reactants' complex", "molecules": "Si₃CH₁₀O₃ + H₂O₂ + F⁻ + 3 H₂O", "free_energy_at_25_C_kJ_per_mol": {"ωB97M-V": 33.1, "PBE0-D3(BJ)": 27.9, "r²SCAN-D4": 22.9, "LC-ωPBE-D3(BJ)": 37.8, "ωB97M-V in C-PCM": 28.3}, "energy_without_thermal_terms_by_ωB97M-V_kJ_per_mol": -57.2, "centre": "Si2", "centre's_charge": 1.83, "centre's_neighbours": [{"atoms": "Si2–C7", "group": "CH₃, which leaves", "length_ang": 1.839, "bond_order": 0.81, "charge": -0.93}, {"atoms": "Si2–O1", "group": "OH", "length_ang": 1.632, "bond_order": 0.78, "charge": -0.92, "hydrogen_bonds_accepted": 1, "angle_from_the_leaving_atom": 114}, {"atoms": "Si2–O3", "group": "O(Si)", "length_ang": 1.638, "bond_order": 0.72, "charge": -1.01, "hydrogen_bonds_accepted": 0, "angle_from_the_leaving_atom": 111}, {"atoms": "Si2–O5", "group": "O(Si)", "length_ang": 1.657, "bond_order": 0.68, "charge": -1.01, "hydrogen_bonds_accepted": 1, "angle_from_the_leaving_atom": 109}]}, {"point": "saddle 1", "what": "Between the two ends of its descents, Si2–O8 forms and H25 moves from O8 to F10.", "unstable_mode_per_cm": "85i", "that_mode_mostly_changes": ["O8–H25", "F10–H25", "Si2–O8"], "free_energy_at_25_C_kJ_per_mol": {"ωB97M-V": 87.0, "PBE0-D3(BJ)": 89.9, "r²SCAN-D4": 77.0, "LC-ωPBE-D3(BJ)": 94.6, "ωB97M-V in C-PCM": 78.6}, "energy_without_thermal_terms_by_ωB97M-V_kJ_per_mol": 5.0, "note": "By ωB97M-V, with the thermal terms, it lies under a neighbouring minimum, and so is no barrier from that side.", "centre": "Si2", "centre's_charge": 1.77, "centre's_neighbours": [{"atoms": "Si2–C7", "group": "CH₃, which leaves", "length_ang": 1.863, "bond_order": 0.79, "charge": -0.92}, {"atoms": "Si2–O1", "group": "OH", "length_ang": 1.683, "bond_order": 0.7, "charge": -0.87, "hydrogen_bonds_accepted": 1, "angle_from_the_leaving_atom": 121}, {"atoms": "Si2–O3", "group": "O(Si)", "length_ang": 1.666, "bond_order": 0.68, "charge": -1.01, "hydrogen_bonds_accepted": 0, "angle_from_the_leaving_atom": 119}, {"atoms": "Si2–O5", "group": "O(Si)", "length_ang": 1.729, "bond_order": 0.58, "charge": -1.03, "hydrogen_bonds_accepted": 0, "angle_from_the_leaving_atom": 98}, {"atoms": "Si2–O8", "group": "O(O)", "length_ang": 2.051, "bond_order": 0.31, "charge": -0.43, "hydrogen_bonds_accepted": 2, "angle_from_the_leaving_atom": 90}], "other_changing_bonds": [{"atoms": "O8–H25", "length_ang": 1.222, "bond_order": 0.4}, {"atoms": "F10–H25", "length_ang": 1.127, "bond_order": 0.42}]}, {"point": "intermediate 1", "what": "an adduct", "molecules": "Si₃CH₁₁O₅⁻ + HF + 3 H₂O", "free_energy_at_25_C_kJ_per_mol": {"ωB97M-V": 87.1, "PBE0-D3(BJ)": 89.4, "r²SCAN-D4": 77.9, "LC-ωPBE-D3(BJ)": 95.7, "ωB97M-V in C-PCM": 75.9}, "energy_without_thermal_terms_by_ωB97M-V_kJ_per_mol": -1.5, "centre": "Si2", "centre's_charge": 1.76, "centre's_neighbours": [{"atoms": "Si2–C7", "group": "CH₃, which leaves", "length_ang": 1.871, "bond_order": 0.78, "charge": -0.92}, {"atoms": "Si2–O1", "group": "OH", "length_ang": 1.69, "bond_order": 0.69, "charge": -0.87, "hydrogen_bonds_accepted": 1, "angle_from_the_leaving_atom": 121}, {"atoms": "Si2–O3", "group": "O(Si)", "length_ang": 1.678, "bond_order": 0.66, "charge": -1.01, "hydrogen_bonds_accepted": 0, "angle_from_the_leaving_atom": 119}, {"atoms": "Si2–O5", "group": "O(Si)", "length_ang": 1.758, "bond_order": 0.55, "charge": -1.03, "hydrogen_bonds_accepted": 0, "angle_from_the_leaving_atom": 96}, {"atoms": "Si2–O8", "group": "O(O)", "length_ang": 1.936, "bond_order": 0.38, "charge": -0.46, "hydrogen_bonds_accepted": 2, "angle_from_the_leaving_atom": 92}]}, {"point": "saddle 2", "what": "Between the two ends of its descents, C7–O8 forms, Si2–C7 breaks, O8–O9 breaks and H25 moves from F10 to O9.", "unstable_mode_per_cm": "558i", "that_mode_mostly_changes": ["O8–O9", "C7–O8"], "free_energy_at_25_C_kJ_per_mol": {"ωB97M-V": 179.4, "PBE0-D3(BJ)": 160.2, "r²SCAN-D4": 118.8, "LC-ωPBE-D3(BJ)": 208.0, "ωB97M-V in C-PCM": 170.5}, "energy_without_thermal_terms_by_ωB97M-V_kJ_per_mol": 79.7, "centre": "Si2", "centre's_charge": 1.79, "centre's_neighbours": [{"atoms": "Si2–C7", "group": "CH₃, which leaves", "length_ang": 1.994, "bond_order": 0.56, "charge": -0.78}, {"atoms": "Si2–O1", "group": "OH", "length_ang": 1.67, "bond_order": 0.72, "charge": -0.89, "hydrogen_bonds_accepted": 1, "angle_from_the_leaving_atom": 128}, {"atoms": "Si2–O3", "group": "O(Si)", "length_ang": 1.715, "bond_order": 0.57, "charge": -1.03, "hydrogen_bonds_accepted": 0, "angle_from_the_leaving_atom": 90}, {"atoms": "Si2–O5", "group": "O(Si)", "length_ang": 1.687, "bond_order": 0.64, "charge": -1.0, "hydrogen_bonds_accepted": 1, "angle_from_the_leaving_atom": 119}, {"atoms": "Si2–O8", "group": "O(O)", "length_ang": 1.759, "bond_order": 0.56, "charge": -0.51, "hydrogen_bonds_accepted": 0, "angle_from_the_leaving_atom": 70}], "other_changing_bonds": [{"atoms": "C7–O8", "length_ang": 2.171, "bond_order": 0.27}, {"atoms": "O8–O9", "length_ang": 1.748, "bond_order": 0.63}, {"atoms": "O9–H25", "length_ang": 1.048, "bond_order": 0.61}, {"atoms": "F10–H25", "length_ang": 1.388, "bond_order": 0.22}]}, {"point": "the products' complex", "molecules": "Si₃H₈O₄ + CH₄O + F⁻ + 3 H₂O", "free_energy_at_25_C_kJ_per_mol": {"ωB97M-V": -310.1, "PBE0-D3(BJ)": -309.5, "r²SCAN-D4": -315.7, "LC-ωPBE-D3(BJ)": -305.8, "ωB97M-V in C-PCM": -312.0}, "energy_without_thermal_terms_by_ωB97M-V_kJ_per_mol": -396.3, "centre": "Si2", "centre's_charge": 1.93, "centre's_neighbours": [{"atoms": "Si2–C7", "group": "CH₃(O), which leaves", "length_ang": 4.29, "bond_order": 0, "charge": -0.21}, {"atoms": "Si2–O1", "group": "OH", "length_ang": 1.633, "bond_order": 0.76, "charge": -0.93, "hydrogen_bonds_accepted": 1}, {"atoms": "Si2–O3", "group": "O(Si)", "length_ang": 1.629, "bond_order": 0.71, "charge": -1.02, "hydrogen_bonds_accepted": 0}, {"atoms": "Si2–O5", "group": "O(Si)", "length_ang": 1.626, "bond_order": 0.72, "charge": -1.02, "hydrogen_bonds_accepted": 0}, {"atoms": "Si2–O9", "group": "OH", "length_ang": 1.623, "bond_order": 0.79, "charge": -0.95, "hydrogen_bonds_accepted": 0}], "imaginary_modes_counted_as_real_per_cm": ["7i"]}], "barrier": {"at_25_C_kJ_per_mol": {"ωB97M-V": 179.4, "PBE0-D3(BJ)": 160.2, "r²SCAN-D4": 118.8, "LC-ωPBE-D3(BJ)": 208.0, "ωB97M-V in C-PCM": 170.5}, "range_over_the_methods_kJ_per_mol": 89.2, "that_range_as_percent_of_ωB97M-V's_barrier": 50, "by_ωB97M-V_it_runs": "from the separate reactants to saddle 2", "its_parts_by_ωB97M-V_kJ_per_mol": {"energy_in_a_vacuum": -0.7, "the_continuum": 80.5, "zero_point_energy": 19.5, "thermal_enthalpy": -13.9, "minus_T_times_entropy": 94.0}, "the_same_rise_by_the_structures'_B3LYP-D4_kJ_per_mol": 159.6}, "rates": [{"celsius": 25, "barrier_by_ωB97M-V_kJ_per_mol": 179.4, "log10_of_the_rate_per_second_with_1_mol_per_L_of_etchant_with_its_parts_together": {"ωB97M-V": -18.6, "PBE0-D3(BJ)": -15.3, "r²SCAN-D4": -8.0, "LC-ωPBE-D3(BJ)": -23.6, "ωB97M-V in C-PCM": -17.1}}, {"celsius": 80, "barrier_by_ωB97M-V_kJ_per_mol": 195.1, "log10_of_the_rate_per_second_with_1_mol_per_L_of_etchant_with_its_parts_together": {"ωB97M-V": -16.0, "PBE0-D3(BJ)": -13.2, "r²SCAN-D4": -7.0, "LC-ωPBE-D3(BJ)": -20.2, "ωB97M-V in C-PCM": -14.7}}], "net_reaction": {"about": "That bond's reaction with the neutral reagent, between separate molecules in the continuum with no explicit water, each at 1 mol/L but for water, which is pure. The path's own products may differ from these, as by taking up water. Against eight measured equilibria, ωB97M-V's net reactions are 28 kJ/mol (109%) too favourable for the four in which HF replaces a borate's OH, and 6 (47%) off on average for the rest.", "smiles": "C[Si](O)(O[SiH3])O[SiH3] + OO >> CO[Si](O)(O[SiH3])O[SiH3] + O", "free_energy_at_25_C_kJ_per_mol": {"ωB97M-V": -322.2, "PBE0-D3(BJ)": -315.8, "r²SCAN-D4": -318.7, "LC-ωPBE-D3(BJ)": -321.4, "CCSD(T)": -332.2, "ωB97M-V in C-PCM": -323.8}, "energy_without_thermal_terms_by_ωB97M-V_kJ_per_mol": -342.7}, "other_saddles_or_held_points": {"about": "These are the structures' own B3LYP-D4 energies, with no thermal terms, above the reactants' complex. None is on the paths above.", "list": [{"between": ["the reactants' complex", "an adduct"], "is_a_saddle": true, "energy_kJ_per_mol": 82.8, "changing_bonds_ang": ["Si–O 2.23", "F–H 1.40", "O–H 1.05"]}, {"between": ["the reactants' complex", "the products' complex"], "is_a_saddle": true, "energy_kJ_per_mol": 161.6, "changing_bonds_ang": ["Si–C 2.10", "C–O 2.21", "O–O 1.77", "O–H 1.52", "F–H 0.98"]}]}, "starts_in_the_search": 7380, "series": ["Si–CH₃, with OH or OSiH₃ on the centre, in which what changes is the number of OSiH₃ groups on the centre", "Si(OSiH₃)₂(OH)–CH₃ with each etchant"], "structures_ang": {"the separate cluster": ["C -2.370 0.268 -0.592", "Si -0.568 0.614 -0.525", "O -0.275 1.961 -1.425", "O 0.326 -0.616 -1.134", "Si 1.053 -2.071 -0.889", "O -0.092 0.852 1.025", "Si 1.154 0.907 2.098", "H -2.609 -0.626 0.006", "H -2.947 1.116 -0.190", "H -2.694 0.088 -1.629", "H 0.640 2.259 -1.546", "H 2.512 -1.926 -1.109", "H 0.805 -2.539 0.496", "H 0.502 -3.053 -1.853", "H 1.724 2.275 2.136", "H 0.633 0.546 3.437", "H 2.209 -0.055 1.694"], "the reactants' complex": ["O -1.491 0.117 -0.082", "Si -0.337 1.118 -0.659", "O -0.808 2.635 -0.260", "Si -1.835 3.525 0.670", "O 1.089 0.839 0.138", "Si 1.913 1.446 1.441", "C -0.038 0.964 -2.466", "O 0.703 -2.646 1.752", "O -0.163 -3.638 1.160", "F -1.523 -2.333 -0.580", "O 2.094 -1.811 -0.379", "O -0.933 -0.544 2.636", "O 0.395 -2.864 -2.259", "H -1.499 -0.874 -0.314", "H -1.205 4.842 0.916", "H -2.088 2.843 1.962", "H -3.120 3.715 -0.045", "H 3.015 2.310 0.955", "H 2.475 0.307 2.201", "H 1.007 2.241 2.302", "H 0.325 -0.046 -2.713", "H 0.722 1.691 -2.795", "H -0.965 1.147 -3.032", "H 1.285 -2.361 0.985", "H -0.732 -3.105 0.521", "H 1.557 -2.175 -1.126", "H 1.835 -0.870 -0.327", "H -1.239 -0.208 1.770", "H -0.334 -1.281 2.384", "H 0.291 -2.331 -3.061", "H -0.401 -2.654 -1.696"], "saddle 1": ["O -1.046 1.441 0.504", "Si -0.385 0.384 -0.627", "O -0.104 -1.183 -0.136", "Si -1.055 -2.513 0.019", "O -1.913 0.058 -1.368", "Si -2.621 -0.217 -2.806", "C 0.513 1.022 -2.130", "O 1.309 0.625 0.504", "O 1.892 1.945 0.514", "F 3.109 -0.774 -0.062", "O 0.193 2.846 2.448", "O 0.881 -0.447 3.025", "O 2.675 -2.436 2.087", "H -1.986 1.604 0.340", "H -1.553 -2.987 -1.296", "H -0.225 -3.580 0.627", "H -2.217 -2.243 0.902", "H -1.790 -1.092 -3.676", "H -2.864 1.055 -3.540", "H -3.929 -0.884 -2.583", "H 1.527 1.392 -1.936", "H -0.071 1.832 -2.599", "H 0.579 0.204 -2.868", "H -0.015 3.788 2.353", "H 2.240 -0.100 0.187", "H 2.910 -1.932 1.280", "H -0.410 2.382 1.816", "H 0.972 0.003 2.152", "H -0.050 -0.709 3.069", "H 1.419 2.366 1.277", "H 2.017 -1.852 2.521"], "intermediate 1": ["O -0.671 1.357 0.202", "Si -0.115 0.048 -0.712", "O -0.167 -1.486 -0.034", "Si -1.338 -2.637 -0.023", "O -1.681 -0.151 -1.486", "Si -2.402 -0.245 -2.936", "C 0.856 0.328 -2.286", "O 1.479 0.135 0.384", "O 2.208 1.375 0.259", "F 3.149 -1.530 -0.107", "O -0.657 1.342 2.956", "O 1.150 -0.780 2.969", "O 1.690 2.709 2.578", "H -1.555 1.627 -0.087", "H -1.659 -3.130 -1.386", "H -0.807 -3.774 0.769", "H -2.585 -2.159 0.624", "H -1.741 -1.233 -3.833", "H -2.402 1.068 -3.640", "H -3.816 -0.667 -2.751", "H 1.915 0.570 -2.130", "H 0.401 1.138 -2.879", "H 0.801 -0.587 -2.900", "H -0.749 1.329 1.974", "H 2.426 -0.832 0.089", "H 0.807 2.329 2.816", "H -0.149 0.520 3.139", "H 1.299 -0.480 2.039", "H 0.795 -1.677 2.883", "H 1.996 1.846 1.110", "H 1.524 3.646 2.397"], "saddle 2": ["O 0.929 0.905 0.391", "Si -0.611 0.838 -0.254", "O -1.381 0.925 1.276", "Si -1.061 1.503 2.766", "O -1.129 -0.741 -0.546", "Si -2.076 -1.688 0.431", "C -1.727 2.360 -0.894", "O -0.185 1.223 -1.916", "O 1.073 0.383 -2.792", "F 2.946 0.749 -1.286", "O 1.740 -1.285 1.853", "O 2.923 -1.869 -0.626", "O 0.649 -2.128 -2.163", "H 1.704 0.931 -0.227", "H -0.075 0.660 3.489", "H -0.533 2.893 2.709", "H -2.326 1.511 3.544", "H -3.415 -1.095 0.648", "H -2.234 -2.972 -0.296", "H -1.427 -1.969 1.735", "H -1.458 3.142 -0.166", "H -2.731 1.959 -0.683", "H -1.713 2.785 -1.901", "H 0.955 -1.800 2.094", "H 1.915 0.569 -2.198", "H 1.463 -2.166 -1.598", "H 1.385 -0.471 1.420", "H 3.040 -0.921 -0.880", "H 2.549 -1.814 0.282", "H 0.869 -0.598 -2.657", "H -0.055 -1.818 -1.553"], "the products' complex": ["O -0.949 -1.205 -1.442", "Si 0.548 -0.577 -1.270", "O 0.451 1.029 -1.012", "Si -0.058 2.537 -1.413", "O 1.365 -0.853 -2.649", "Si 2.528 -0.374 -3.708", "C -0.734 1.395 2.318", "O -1.512 0.220 2.113", "O 1.382 -1.280 -0.069", "F 0.114 -1.820 2.088", "O 1.650 -0.848 4.004", "O -2.884 0.078 -0.179", "O -1.410 -3.349 0.480", "H -1.711 -0.703 -1.027", "H 0.695 3.514 -0.594", "H 0.194 2.791 -2.853", "H -1.509 2.672 -1.138", "H 3.779 -1.125 -3.443", "H 2.058 -0.663 -5.082", "H 2.783 1.079 -3.559", "H -1.364 2.269 2.095", "H 0.145 1.416 1.653", "H -0.389 1.469 3.364", "H -0.912 -0.572 2.129", "H 0.910 -1.481 0.793", "H 1.381 0.080 4.070", "H 1.074 -1.221 3.291", "H -2.409 0.184 0.692", "H -3.010 0.979 -0.512", "H -0.881 -2.869 1.159", "H -1.324 -2.771 -0.301"]}, "run_times": ["search by a learned potential (OrbMol-v2) plus a model of solvation (31 atoms): 609 s on 32 vCPUs (AMD EPYC).", "convergence of saddles, with the descents to their ends, by B3LYP-D4 in C-PCM water, in PySCF, 7 runs (31 atoms): 95 to 1,997 s each on 16 vCPUs (AMD EPYC, Intel Xeon).", "relaxation of the lowest candidates by B3LYP-D4 in C-PCM water, in PySCF, 3 runs (31 atoms): 586 to 623 s each on 16 vCPUs (AMD EPYC, Intel Xeon).", "vibrations by B3LYP-D4 in C-PCM water, in PySCF, 5 runs (31 atoms): 707 to 1,773 s each on 32 vCPUs (AMD EPYC, Intel Xeon).", "def2-TZVPD single points in PySCF, in four functionals in SMD water, and in ωB97M-V also in C-PCM and a vacuum, 7 runs (31 atoms): 828 to 1,424 s each on 8 vCPUs (AMD EPYC).", "search by a learned potential (OrbMol-v2) plus a model of solvation, 3 runs (14 to 18 atoms): 177 to 355 s each on 16 vCPUs (AMD EPYC, Intel Xeon).", "relaxation of the lowest candidates by B3LYP-D4 in C-PCM water, in PySCF, 2 runs (17 to 18 atoms): 146 to 211 s each on 8 vCPUs (AMD EPYC).", "vibrations by B3LYP-D4 in C-PCM water, in PySCF, 2 runs (17 to 18 atoms): 178 to 271 s each on 16 vCPUs (AMD EPYC, Intel Xeon).", "relaxation of the lowest candidates by B3LYP-D4 in C-PCM water, in PySCF, 3 runs (3 to 14 atoms): 17 to 152 s each on 4 vCPUs (AMD EPYC).", "vibrations by B3LYP-D4 in C-PCM water, in PySCF, 3 runs (3 to 14 atoms): 7 to 247 s each on 4 vCPUs (AMD EPYC).", "search by a learned potential (OrbMol-v2) plus a model of solvation, 2 runs (3 to 4 atoms): 10 to 60 s each on 4 vCPUs (AMD EPYC).", "def2-TZVPD single points in PySCF, in four functionals in SMD water, and in ωB97M-V also in C-PCM and a vacuum, 5 runs (3 to 18 atoms): 18 to 325 s each on 4 vCPUs (AMD EPYC, Intel Xeon)."]}